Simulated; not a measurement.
{"material": "amorphous SiO₂/largely crystalline HfO₂ with an oxide layer of 50% Ge and 50% Li, at 3.6×10¹⁴ cations/cm²", "family": "thinner and thicker dipole layers between amorphous silica and largely crystalline hafnia", "design": {"dopant": "Li", "codopant": "Ge", "share": 50, "cations": 4}, "added_cations_1e14_per_cm2": {"Ge": 1.81, "Li": 1.81}, "method": "Learned potentials made this structure. NEP89 quenched the two films, and PET-MAD relaxed them, and then, with every mass set to 25 u, melted the middle of the stack at 5000 K, held it at 3200 K for 4.5 ps, cooled it to 1400 K in 9 ps and then to 100 K, and relaxed it. r²SCAN at 500 eV (PAW, Γ point, dipole correction) then relaxed it for up to 12 steps, towards 0.12 eV/Å. Atoms tagged 0 stayed where the potentials put them, and those tagged 2 moved as one body. The undoped stacks' and crystalline oxides' values were calculated beforehand in the DFT code, with the same PAW files. A threshold shift is the vacuum step of a blank, which is the same stack with a layer of HfO₂, less this stack's. The blank's layer has as many cations as this one. What HSE06 adds to the blank is taken from a blank with eight. No cell was tested for whether bonds still join the silica to the hafnia.", "check_against_measurements": "At this dose the method failed its check. With La, Al and Y, mean shifts from the blank were 0.165 V off, where predicting no shift gives 0.166, though the three came out in the measured order. From the stack with no layer, which wasn't the check's zero, they were 0.05 V off. The measured values were interpolated or scaled from other doses, and the other elements and quantities are unchecked at this one. No measured shift was compared for Ge. No measured shift was compared for Li.", "limits": "There is no silicon channel, gate metal or fixed charge, and the layer was put at the interface by hand. The potentials have no explicit long-range electrostatics. PET-MAD's energies favour large dipoles more than r²SCAN's do, so it probably exaggerates differences between layers. The slab's free faces can set its gap. The melt's height is fixed by an assumed volume for each oxide, which the added thickness mostly repeats.", "note": "This is one small glass. Its step scatters from glass to glass by 0.6 to 1.2 V, depending on the layer, so only the mean of many is a prediction. A state's shares are as the DFT code divides it among the atoms, and another division would give other shares.", "zero_of_the_shifts": "The blank only adds HfO₂ to HfO₂, which should shift nothing, yet its vacuum step lies 0.21 ± 0.05 V from that of the stack with no layer, for an unknown cause. So the zero of these shifts is unsure by about that much, and those from the blank were mostly more negative than the measured ones.", "threshold_shift_of_all_cells_V": {"mean": -0.476, "standard_error": 0.076, "cells": 126, "mean_from_the_stack_with_no_layer": -0.257}, "r2SCAN": {"vacuum_step_hafnia_less_silica_eV": -0.237, "slab_gap_eV": 3.95, "highest_filled_state_shares": {"O": 0.96, "Si": 0.0, "Hf": 0.04, "Ge": 0.0, "Li": 0.0}, "lowest_empty_state_shares": {"O": 0.58, "Si": 0.21, "Hf": 0.11, "Ge": 0.07, "Li": 0.03}, "threshold_shift_V": -0.524, "largest_force_left_eV_per_angstrom": 0.097, "dopants": {"Ge": {"effective_coordination_number": 3.98, "oxygen_bond_angstrom": 1.755, "share_of_its_oxygens_on_Si": 0.25, "share_of_its_oxygens_on_Hf": 0.75}, "Li": {"effective_coordination_number": 2.01, "oxygen_bond_angstrom": 1.91, "share_of_its_oxygens_on_Si": 1.0, "share_of_its_oxygens_on_Hf": 0.33}}, "Si_O_Si_bridges": 40, "oxygens_on_one_Si": 16, "O_O_bonds": 0}, "structure_from_the_learned_potentials": {"cell_angstrom": [10.5, 10.5, 28.0], "elements": "O Si O O O Si Si Si Si O O Si O O Si O O Si O O O Si O O O O O Si Si Si O O O O O Si O Si O Si O O O Si Si O O O Si Si O O Si O Si O O O O O O Si O O Si O O O O O O Si Hf O O Hf O Hf O Hf O O Hf O Hf O O O O O Hf Hf Hf O O Hf O O O Hf O Hf O Hf O O O O Hf Hf Hf Hf O Hf O O O Hf O O O O O Hf O Hf O O O O Hf O O O O Hf O O O O O Hf O O Ge Li O Li O O Ge O O", "tags": "000101101000011110101101111000110100010111000001100111101000011001010111222211211122221111112221221122221111221112222112212122111112211121222211111111111", "positions_angstrom": [[9.705, 2.914, 5.538], [5.353, 4.503, 6.949], [2.316, 9.972, 6.063], [6.066, 3.793, 10.735], [0.91, 6.389, 7.879], [8.284, 3.614, 12.863], [2.706, 2.076, 16.24], [0.956, 6.766, 6.28], [7.716, 4.688, 15.507], [6.154, 0.969, 8.145], [7.594, 1.298, 5.976], [10.492, 2.656, 8.689], [0.578, 3.699, 7.593], [7.566, 8.986, 10.102], [3.909, 3.849, 9.535], [1.657, 9.85, 10.639], [2.923, 10.152, 12.995], [9.18, 1.547, 6.315], [5.101, 9.994, 10.268], [6.654, 5.392, 6.57], [1.678, 5.029, 13.05], [3.879, 0.574, 13.951], [1.204, 1.643, 9.067], [4.133, 1.93, 13.12], [8.344, 4.596, 11.538], [3.564, 4.151, 11.132], [9.299, 2.394, 12.521], [7.882, 5.614, 7.575], [3.874, 9.891, 6.6], [2.011, 6.292, 9.065], [6.851, 2.997, 13.177], [6.884, 6.414, 10.456], [5.508, 2.968, 6.432], [8.698, 4.478, 14.173], [10.183, 0.298, 5.966], [0.75, 9.684, 6.529], [4.953, 0.424, 5.897], [8.023, 7.443, 9.839], [9.308, 1.839, 7.914], [2.823, 5.388, 11.95], [9.912, 0.554, 10.398], [2.555, 4.594, 8.949], [0.666, 5.363, 5.457], [6.073, 1.426, 6.579], [3.725, 6.947, 6.762], [9.153, 5.271, 6.731], [5.13, 4.514, 8.57], [1.975, 6.356, 10.722], [10.239, 1.909, 11.323], [10.303, 4.247, 6.272], [4.221, 5.457, 6.305], [10.156, 3.173, 10.21], [0.774, 0.122, 9.5], [6.833, 0.721, 11.529], [7.196, 4.832, 10.349], [3.804, 10.355, 8.164], [1.16, 1.506, 12.025], [2.442, 7.147, 5.826], [4.506, 8.368, 6.525], [0.769, 9.697, 8.162], [0.193, 8.203, 6.063], [6.493, 9.704, 11.078], [6.087, 8.678, 12.245], [7.91, 7.113, 8.226], [4.909, 0.551, 9.114], [3.959, 2.688, 16.987], [7.689, 4.542, 8.797], [4.326, 2.098, 9.709], [3.37, 6.848, 8.358], [5.892, 7.716, 14.86], [9.46, 7.138, 10.47], [1.549, 10.417, 12.206], [0.901, 6.567, 22.105], [0.893, 2.565, 20.537], [0.901, 5.09, 20.721], [4.399, 1.313, 22.117], [10.3, 7.654, 14.964], [1.654, 5.183, 15.146], [2.651, 5.416, 22.537], [10.258, 2.451, 16.41], [0.928, 9.339, 16.563], [9.765, 9.437, 18.918], [6.149, 3.976, 21.011], [6.151, 0.165, 22.543], [0.898, 1.31, 22.117], [7.897, 10.343, 20.723], [6.139, 3.948, 18.758], [1.528, 1.58, 17.334], [9.861, 6.638, 18.56], [3.083, 0.8, 15.333], [4.323, 4.459, 17.882], [0.946, 10.374, 18.357], [7.9, 6.566, 22.108], [4.396, 7.814, 20.529], [0.899, 10.345, 20.715], [5.616, 2.255, 11.891], [2.648, 2.607, 22.491], [7.894, 2.566, 20.531], [2.607, 7.127, 14.677], [9.785, 9.627, 14.706], [6.152, 7.856, 22.485], [7.899, 1.314, 22.115], [4.4, 10.341, 20.728], [2.649, 3.974, 21.015], [9.666, 3.853, 18.862], [8.02, 9.548, 13.921], [2.567, 4.469, 18.819], [6.894, 1.208, 18.037], [6.149, 9.228, 21.013], [9.648, 9.231, 21.001], [4.43, 8.262, 18.378], [4.686, 6.195, 14.653], [9.487, 1.272, 17.894], [4.4, 6.561, 22.112], [2.643, 7.859, 22.482], [9.642, 2.61, 22.493], [7.895, 7.816, 20.522], [7.799, 2.87, 18.409], [1.736, 3.064, 15.356], [9.65, 5.421, 22.535], [4.399, 5.09, 20.722], [0.348, 9.605, 12.932], [9.65, 7.861, 22.472], [0.62, 5.205, 18.43], [4.396, 2.562, 20.532], [2.648, 9.227, 21.007], [3.502, 5.039, 15.893], [4.09, 6.003, 12.773], [0.191, 4.554, 16.498], [3.676, 8.661, 16.593], [9.482, 7.31, 16.754], [9.651, 0.166, 22.533], [6.15, 5.414, 22.536], [8.138, 6.023, 16.282], [2.609, 9.358, 18.89], [7.946, 10.096, 18.221], [2.645, 0.164, 22.536], [5.31, 10.414, 14.291], [7.899, 5.093, 20.72], [0.902, 7.815, 20.519], [6.146, 2.607, 22.486], [9.648, 3.978, 21.016], [1.385, 6.627, 16.896], [8.536, 9.106, 16.572], [6.363, 9.076, 13.926], [10.326, 8.275, 11.615], [6.141, 4.848, 15.165], [10.026, 5.431, 11.015], [10.039, 1.072, 15.098], [6.196, 9.118, 18.767], [2.127, 8.061, 16.1], [8.19, 3.366, 16.423], [4.703, 6.423, 17.903]]}, "structure_after_r2SCAN": {"cell_angstrom": [10.5, 10.5, 28.0], "elements": "O Si O O O Si Si Si Si O O Si O O Si O O Si O O O Si O O O O O Si Si Si O O O O O Si O Si O Si O O O Si Si O O O Si Si O O Si O Si O O O O O O Si O O Si O O O O O O Si Hf O O Hf O Hf O Hf O O Hf O Hf O O O O O Hf Hf Hf O O Hf O O O Hf O Hf O Hf O O O O Hf Hf Hf Hf O Hf O O O Hf O O O O O Hf O Hf O O O O Hf O O O O Hf O O O O O Hf O O Ge Li O Li O O Ge O O", "tags": "000101101000011110101101111000110100010111000001100111101000011001010111222211211122221111112221221122221111221112222112212122111112211121222211111111111", "positions_angstrom": [[9.705, 2.914, 5.538], [5.353, 4.503, 6.949], [2.316, 9.972, 6.063], [6.021, 3.904, 10.755], [0.91, 6.389, 7.879], [8.303, 3.614, 12.81], [2.671, 2.211, 16.163], [0.956, 6.766, 6.28], [7.714, 4.834, 15.358], [6.154, 0.969, 8.145], [7.594, 1.298, 5.976], [10.492, 2.656, 8.689], [0.578, 3.699, 7.593], [7.577, 9.023, 10.078], [3.913, 3.864, 9.542], [1.715, 9.885, 10.616], [2.997, 10.245, 12.945], [9.18, 1.547, 6.315], [5.083, 9.932, 10.211], [6.654, 5.392, 6.57], [1.641, 5.092, 12.974], [3.888, 0.702, 13.932], [1.204, 1.643, 9.067], [4.104, 2.071, 13.112], [8.372, 4.586, 11.484], [3.546, 4.166, 11.132], [9.308, 2.385, 12.485], [7.882, 5.614, 7.575], [3.874, 9.891, 6.6], [2.011, 6.292, 9.065], [6.876, 2.995, 13.144], [6.922, 6.454, 10.463], [5.508, 2.968, 6.432], [8.73, 4.55, 14.06], [10.183, 0.298, 5.966], [0.75, 9.684, 6.529], [4.953, 0.424, 5.897], [8.047, 7.483, 9.831], [9.308, 1.839, 7.914], [2.817, 5.438, 11.912], [9.933, 0.543, 10.395], [2.555, 4.596, 8.949], [0.666, 5.363, 5.457], [6.073, 1.426, 6.579], [3.725, 6.947, 6.762], [9.153, 5.271, 6.731], [5.13, 4.514, 8.57], [1.966, 6.389, 10.701], [10.264, 1.913, 11.298], [10.303, 4.247, 6.272], [4.221, 5.457, 6.305], [10.167, 3.173, 10.198], [0.794, 0.124, 9.493], [6.757, 0.803, 11.393], [7.207, 4.87, 10.341], [3.804, 10.355, 8.164], [1.211, 1.566, 11.969], [2.442, 7.147, 5.826], [4.506, 8.368, 6.525], [0.769, 9.697, 8.162], [0.193, 8.203, 6.063], [6.483, 9.745, 11.026], [6.085, 8.766, 12.232], [7.91, 7.113, 8.226], [4.909, 0.551, 9.114], [3.927, 2.839, 16.892], [7.689, 4.542, 8.797], [4.331, 2.105, 9.712], [3.37, 6.848, 8.358], [5.886, 7.886, 14.831], [9.489, 7.203, 10.468], [1.612, 10.481, 12.168], [0.824, 6.731, 21.934], [0.816, 2.729, 20.365], [0.824, 5.254, 20.55], [4.322, 1.477, 21.946], [10.274, 7.815, 14.835], [1.643, 5.309, 15.055], [2.574, 5.58, 22.366], [10.222, 2.619, 16.322], [0.865, 9.513, 16.406], [9.688, 9.575, 18.746], [6.071, 4.14, 20.84], [6.074, 0.329, 22.372], [0.82, 1.474, 21.945], [7.82, 10.507, 20.551], [6.087, 4.114, 18.606], [1.487, 1.733, 17.246], [9.78, 6.786, 18.426], [3.05, 0.909, 15.286], [4.262, 4.624, 17.78], [0.865, 10.531, 18.228], [7.822, 6.73, 21.936], [4.319, 7.978, 20.358], [0.822, 10.509, 20.544], [5.583, 2.338, 11.871], [2.571, 2.771, 22.32], [7.817, 2.73, 20.36], [2.562, 7.249, 14.538], [9.767, 9.804, 14.624], [6.074, 8.02, 22.313], [7.821, 1.478, 21.944], [4.323, 10.505, 20.557], [2.572, 4.138, 20.844], [9.607, 4.004, 18.694], [8.022, 9.75, 13.773], [2.496, 4.632, 18.668], [6.83, 1.367, 17.856], [6.072, 9.392, 20.841], [9.571, 9.395, 20.83], [4.362, 8.42, 18.22], [4.673, 6.366, 14.576], [9.431, 1.427, 17.777], [4.323, 6.725, 21.941], [2.566, 8.023, 22.311], [9.564, 2.774, 22.322], [7.818, 7.98, 20.351], [7.727, 3.025, 18.262], [1.729, 3.199, 15.261], [9.573, 5.585, 22.364], [4.321, 5.254, 20.55], [0.401, 9.705, 12.895], [9.572, 8.025, 22.301], [0.553, 5.37, 18.307], [4.319, 2.726, 20.361], [2.571, 9.391, 20.836], [3.499, 5.199, 15.796], [4.078, 6.086, 12.703], [0.164, 4.71, 16.368], [3.608, 8.78, 16.42], [9.45, 7.485, 16.63], [9.573, 0.33, 22.362], [6.072, 5.578, 22.364], [8.145, 6.186, 16.09], [2.528, 9.504, 18.716], [7.862, 10.254, 18.065], [2.567, 0.328, 22.365], [5.342, 10.587, 14.254], [7.822, 5.257, 20.548], [0.824, 7.979, 20.347], [6.069, 2.771, 22.315], [9.57, 4.142, 20.845], [1.33, 6.797, 16.776], [8.49, 9.282, 16.409], [6.378, 9.233, 13.89], [10.355, 8.35, 11.632], [6.151, 5.022, 14.976], [10.067, 5.537, 11.151], [10.039, 1.242, 15.012], [6.124, 9.279, 18.588], [2.046, 8.212, 15.933], [8.143, 3.527, 16.293], [4.676, 6.585, 17.758]]}, "run_times": ["melt and quench of 2 cells with the learned potential PET-MAD, 64 runs (153 atoms): 1,897 to 5,195 s each on 4 vCPUs (AMD EPYC, Intel Xeon).", "r²SCAN relaxation, 127 runs (153 atoms): 91 to 842 s each on 16 vCPUs (AMD EPYC, Intel Xeon).", "HSE06 single point, 4 runs (153 atoms): 380 to 517 s each on 16 vCPUs (AMD EPYC)."]}